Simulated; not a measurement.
{"formula": "LaNbO4", "space_group": "C2/c", "property": "relaxed structure and ground state", "method": {"name": "r²SCAN+D4", "program": "dft", "in_general": "The crystal is relaxed with density functional theory in a plane-wave PAW code, using r²SCAN+D4, with spin. That is r²SCAN, a meta-GGA functional, with the D4 correction for dispersion forces. DFT starts from a learned potential's guess (PET-MAD or PET-OMat) where that lies near the starting structure, and from the starting structure too where the guess goes far. A few collinear magnetic orders are tried wherever a moment survives, and the relaxation keeps the starting symmetry unless such an order lowers it. All this is at 0 K, for perfectly ordered crystals, without zero-point energy, spin–orbit coupling or a Hubbard U. D4 adds an attraction between pairs of atoms, whose strength goes by their elements, their numbers of neighbours and their estimated charges, and a term for triples. For many elements the pairs' strength can change abruptly with the number of neighbours, which put steps of up to 40 meV per atom in the energies of their measured crystals as we scaled the cells. Such steps turned up with Be, Na, Mg, K, Ca, Cr, Mn, Fe, Co, Ni, Rb, Sr, Tc, Ru, Pd, In, Sn, Cs, Ba, Eu, Re, Os, Tl and Pb, though seldom with some of them. Smaller ones, of up to about 7 meV per atom, also turned up with some of the other elements, most often Mo and W."}, "structure": {"cell": {"a": 7.364, "b": 11.511, "c": 5.217, "beta": 131.25}, "sites": [["La", "4e", 0, 0.1291, 0.25], ["Nb", "4e", 0, 0.6056, 0.25], ["O", "8f", 0.1499, 0.2948, 0.661], ["O", "8f", 0.2376, 0.4669, 0.1819]], "relaxed_in": "r²SCAN+D4", "starting_structure": "a measured one from the Crystallography Open Database", "before_relaxation": {"space_group": "C2/c", "cell": {"a": 7.358, "b": 11.542, "c": 5.216, "beta": 130.93}, "sites": [["La", "4e", 0, 0.1294, 0.25], ["Nb", "4e", 0, 0.6037, 0.25], ["O", "8f", 0.1442, 0.2964, 0.6553], ["O", "8f", 0.2359, 0.4661, 0.1838]]}}, "values": {"volume_Å3_per_atom": 13.86, "density_g_per_cm3": 5.91, "formation_energy_eV_per_atom": -3.475, "band_gap_eV": 4.3, "least_direct_gap_eV": 4.4, "magnetic_order": "none"}, "measured": ["Measured at an unlisted temperature: a = 7.358 Å, b = 11.542 Å, c = 5.216 Å and β = 130.93° (Physica Status Solidi, Sectio A: Applied Research 50, 695, 1978; COD 1525401). The relaxed volume is 0.7% smaller. In the measured cell, the relaxed fractional coordinates put every atom within 0.04 Å of its measured place."], "notes_on_the_results": {"notes": ["Relaxed LaNbO₄: space group C2/c, 12 atoms in the primitive cell, 13.86 Å³ per atom, 5.91 g/cm³", "Neighbours: La has 8 O at 2.46 to 2.54 Å. Nb has 6 O (2 at 1.85, 2 at 1.91 and 2 at 2.56 Å) [NbO₄ tetrahedron, angles 102 to 128°]. O1 has 1 Nb at 1.85 Å and 2 La at 2.46 and 2.52 Å. O2 has 2 Nb at 1.91 and 2.56 Å and 2 La at 2.49 and 2.54 Å. The shortest Nb–Nb distance is 3.57 Å, La–Nb 3.69 Å and La–La 3.93 Å.", "Formation energy: −3.475 eV per atom, from double hcp La (space group P6_3/mmc), bcc Nb (space group Im-3m) and O₂ molecules.", "Magnetism: no moments survive from a start with parallel spins.", "Band gap (r²SCAN+D4): 4.30 eV, indirect, from Γ to the zone-boundary point k = (0, 1, 0). The least direct gap is 4.40 eV, at the zone-boundary point k = (0, 1, 0). Here k is in the reciprocal axes of the conventional cell."]}, "run_times": {"this_calculation": ["r²SCAN+D4 single point, 2 runs (12 atoms): 10 s (60 k-points, spin-polarised) and 15 s (224 k-points) on 4 vCPUs (Intel Xeon).", "r²SCAN+D4 relaxation (12 atoms, 60 k-points, 7 steps): 15 s on 4 vCPUs (Intel Xeon).", "r²SCAN+D4 single point with band energies (12 atoms, 60 k-points, bands at 119 k-points): 7 s on 16 vCPUs (AMD EPYC).", "r²SCAN+D4 single point with band energies, 2 runs (12 atoms, 60 k-points): 7 s (bands at 30 k-points) and 9 s (bands at 40 k-points) on 4 vCPUs.", "Together these used 5.6 vCPU-minutes."]}}